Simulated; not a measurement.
{"formula": "W2MoSe6", "space_group": "P3m1", "property": "Bader charges", "method": {"name": "r²SCAN+rVV10, with Bader's analysis of the density", "program": "our DFT code", "known_error": "In our tests on over 100 crystals, our DFT code's and VASP's mean charges of an element differed by 0.01 e in the median, and by about 0.3 e at most, in perchlorates, where our DFT code's match a calculation with all the electrons."}, "notes": ["Sites are numbered by element in the order of the structure's list, and are given only where an element's atoms differ by 0.05 e or more.", "A Bader charge is not an oxidation state: in a salt it's usually smaller, and in an alloy it also counts how the atoms share the space.", "Our own script averages the atoms' charges, and gives any maximum of the density on a bond between two like atoms of a non-metal or metalloid to those atoms.", "The values leave out spin–orbit coupling.", "The remaining notes are on the crystal's structure and ground state.", "The gap in r²SCAN+rVV10 is typically 20 to 30% too narrow, by our tests."], "structure": {"cell": {"a": 3.301, "c": 20.304}, "sites": [["W", "1a", 0, 0, 0], ["W", "1b", "1/3", "2/3", 0.3237], ["Mo", "1a", 0, 0, 0.6469], ["Se", "1a", 0, 0, 0.2417], ["Se", "1a", 0, 0, 0.4057], ["Se", "1b", "1/3", "2/3", 0.082], ["Se", "1b", "1/3", "2/3", 0.5652], ["Se", "1b", "1/3", "2/3", 0.7286], ["Se", "1b", "1/3", "2/3", 0.918]], "relaxed_in": "r²SCAN+rVV10", "starting_structure": "a calculated one from the Alexandria database"}, "values": {"mean_charges_e": {"W": 1.17, "Mo": 1.06, "Se": -0.57}, "charges_of_unlike_sites_e": {"Se1": -0.59, "Se2": -0.58, "Se3": -0.59, "Se4": -0.53, "Se5": -0.53, "Se6": -0.59}, "mean_basin_volumes_Å3": {"W": 14.2, "Mo": 13.8, "Se": 24.9}}, "ground_state": {"method": "r²SCAN+rVV10", "program": "our DFT code", "energy_above_hull_meV_per_atom": 11, "magnetic_order": "none"}, "notes_on_the_results": {"notes": ["The remaining notes are on the crystal's structure and ground state.", "The crystal lies 11 meV per atom above another structure of this formula, one from our own calculations in space group Cmcm."]}, "run_times": {"this_property": ["Our DFT code, r²SCAN+rVV10 single point with Bader charges (9 atoms, 242 k-points): 43 s on 4 vCPUs (AMD EPYC)."]}}